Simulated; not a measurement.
{"subject": "Diffusion of one Cu adatom on W(110) with Ru in a quarter of its top layer", "series": ["Adatoms on W(110) with Ru in a quarter of its top layer, in which the adatom changes", "Cu adatoms on W(110), with a solute in a quarter of its top layer, in which the solute changes"], "substrate": "The cell has Ru₄W₆₀ and one adatom, in 10.95 × 10.95 Å at 109°, and is 22.2 Å high. It was cut from the bcc crystal (a = 3.162 Å in r²SCAN+rVV10), with close-packed rows along x, and its lowest 32 atoms are held. The added element's arrangement is a chosen model, p(2×2), and wasn't compared with others, such as mixed, clustered or misfitted ones. The clean slab was relaxed in each semilocal method, also from one random shake, which found nothing lower by over 0.02 eV. No other reconstruction was tried, whatever the real face does.", "method": {"r²SCAN+rVV10": "Plane-wave PAW in the DFT code, with a cutoff of 450 eV (the middle of a smooth one), 3 × 3 k-points centred on Γ, Gaussian smearing of 0.15 eV extrapolated to zero, and a dipole correction. Sites and saddles were run without spin, unless a test of each found a lower magnetic state. Each site and saddle is converged to 0.03 eV/Å on DFT's own forces, and each saddle's DFT curvature along its path is negative or nearly zero, unless a doubt says otherwise. Forces had an SCF tolerance of 1e-6 eV an atom, which is looser than the default. Each energy had the default, and the program's search for lower electronic states.", "PBEsol": "Converged in the same way at its own lattice constant (-0.2%), with a cutoff of 420 eV. Its points began at r²SCAN+rVV10's, and it had no search of its own for other sites or paths.", "RPBE": "Converged in the same way at its own lattice constant (+1.1%), with a cutoff of 420 eV. Its points began at r²SCAN+rVV10's, and it had no search of its own for other sites or paths.", "search": "The learned potential PET-MAD-S v1.6.0 and then PET-OMat-S v1.0.0, corrected to this case's 19 r²SCAN+rVV10 points, proposed the structures. From 14 unlike places it found 3 sites and traced 6 paths between sites, and 6 exchanges with one surface atom, of which DFT followed the lowest if it came within about 0.6 eV of the hops. Every energy here is DFT's, but which sites a saddle joins, and the stability of each point in other directions, rest on that corrected potential. An exchange that DFT didn't follow can still end far below the adatom's lowest site.", "left_out": "The energies have no zero-point or thermal part, and no spin–orbit coupling. The cell is neutral, and the surface has no defects but those named."}, "known_errors": ["No measurement on a strained, capped, alloyed or partly covered metal was compared. Against 87 measured barriers on flat faces, mostly of metals, r²SCAN+rVV10's median error is 26% (0.08 eV), more often too high than too low, which misses our mark of 20%. Between cases that share an adatom or a substrate and differ by over 0.1 eV, it has the right order in 169 of 186 pairs, with a mean error of 47% of the mean difference. The measurements have errors too, and those of different laboratories sometimes differ severalfold. On the 67 that all three have, the median errors are 25% in r²SCAN+rVV10, 26% in PBEsol and 19% in RPBE.", "Against 26 measured adsorption energies of metal atoms, nearly all on metals, r²SCAN+rVV10's median error is 26% (0.53 eV; always guessing the measured median gives 15%), and it binds too strongly in 21. That misses our mark of 10%.", "A harder search from other starts, begun on another potential, was made for 24 random cases of this sort. It changed none of 31 barriers by over 0.03 eV, and 2 more had a value in only one of the searches. Rearranged structures are only met by chance, and it met one over 0.1 eV below the usual search's lowest in 1 of those cases. In one its lowest site was 1.6 eV (20%) higher.", "In 15 random cases on flat metals, two more layers with a finer k-mesh and more vacuum changed barriers by a mean of 0.01 eV (2% of their mean size) and at most 0.03 eV, and adsorption energies by a mean of 0.04 eV (1% or less of their mean size) and at most 0.14 eV. In 1 case the larger cell gave no barrier. In one more the two cells' lowest sites were unlike structures, 2.8 eV apart.", "In 11 random cases on flat metals, a wider cell changed barriers by a mean of 0.01 eV (3% of their mean size) and at most 0.07 eV, and adsorption energies by a mean of 0.04 eV (1% of their mean size) and at most 0.11 eV. In one more the two cells' lowest sites were unlike structures, 1.1 eV apart."], "meanings": "An adsorption energy is from the clean slab and the free atom, and is negative where the atom binds. A barrier for hopping is the highest saddle on the lowest route that was found from the adatom's lowest site to a copy of it, less that site's energy. A structure counts as rearranged, and not as a site, if an atom of the slab has left its place, or if the adatom lies over 2 Å below where it would touch the slab from above (by covalent radii).", "energies_eV": {"barrier for hopping, in the easiest direction": {"r²SCAN+rVV10": 0.37, "PBEsol": 0.372, "RPBE": 0.261}, "adsorption energy": {"r²SCAN+rVV10": -3.917, "PBEsol": -3.876, "RPBE": -3.04}}, "agreement_between_methods": ["The barrier for hopping spans 0.111 eV among these 3 methods, or 33% of their mean size.", "The adsorption energy spans 0.877 eV among these 3 methods, or 24% of their mean size.", "They agree on the sign of each energy that more than one of them gives."], "rates_per_second": {"about": "At 25, 100, 250 and 400 °C, for crossing one copy of that saddle from the site that its barrier counts from, by transition-state theory with no tunnelling or recrossing. Every method takes r²SCAN+rVV10's prefactors, which treat the adatom alone, on a held slab, as a quantum harmonic oscillator. The prefactors haven't been checked against measurements, and an error of 0.1 eV in a barrier changes a rate 49-fold at 25 °C and 5.6-fold at 400 °C.", "hopping, in the easiest direction": {"prefactor": "1.4e12, 1.4e12, 1.4e12, 1.4e12 (from vibrations of 1.3, 3.7 and 5.4 THz at the site, and 3.3 and 5.9 THz across the saddle)", "r²SCAN+rVV10": "7.8e5, 1.4e7, 3.8e8, 2.4e9", "PBEsol": "7.2e5, 1.3e7, 3.7e8, 2.3e9", "RPBE": "5.4e7, 4.2e8, 4.3e9, 1.6e10", "fastest_over_slowest": "75, 32, 12, 6.8"}}, "routes_in_r²SCAN+rVV10": {"barrier for hopping, in the easiest direction": "Routes of this height span the whole plane. On the corrected potential one of them has 3 moves, of 2.5, 0.8 and 2.3 Å, and advances by (-5.5, 0.0) Å."}, "sites_and_saddles_in_r²SCAN+rVV10": {"lowest site": {"place": "a long bridge (the lattice's own site)", "nearest_neighbours_A": "1 Ru at 2.46, 1 W at 2.49, 1 W at 2.82, 1 W at 2.83", "height_over_the_clean_slab's_outermost_atom_A": 1.77, "most_displaced_atom_of_the_slab": "Ru, by 0.09 Å", "adatom's_Bader_charge_e": -0.17, "adatom's_Hirshfeld_moment_muB": 0.0, "change_in_the_work_function_eV": -0.18, "atoms_around_the_adatom_A": "Cu 0.00 0.00 0.00; Ru 0.92 1.30 -1.88; W -1.00 -1.40 -1.80; W 1.76 -1.36 -1.73; W -1.87 1.21 -1.73; W -0.06 -0.08 -3.93"}, "saddle of the hop": {"energy_over_the_lowest_site_eV": 0.37, "place": "a short bridge", "nearest_neighbours_A": "1 W at 2.47, 1 W at 2.49", "height_over_the_clean_slab's_outermost_atom_A": 2.02, "most_displaced_atom_of_the_slab": "W, by 0.04 Å", "adatom's_Bader_charge_e": -0.18, "adatom's_Hirshfeld_moment_muB": 0.0, "change_in_the_work_function_eV": -0.28, "adatom's_rough_share_of_the_motion_along_the_path": 0.98, "atoms_around_the_adatom_A": "Cu 0.00 0.00 0.00; W -1.34 -0.06 -2.07; W 1.47 -0.08 -2.01; Ru 0.52 2.51 -2.12; W -0.37 -2.64 -2.01; W -2.21 2.52 -2.01; Ru 2.35 -2.65 -2.13"}}, "clean_surface": {"work_function_eV": {"r²SCAN+rVV10": 4.9, "PBEsol": 4.85, "RPBE": 4.6}, "top_layer's_d_band_centre_from_the_Fermi_level_eV": {"r²SCAN+rVV10": {"Ru": -1.54, "W": -0.11}}}, "free_atom": {"moment_muB": {"r²SCAN+rVV10": 1.0, "PBEsol": 1.0, "RPBE": 1.0}}, "run_times": ["r²SCAN+rVV10 relaxation of a bulk metal in the DFT code (1 atoms): 9 s on 8 vCPUs (AMD EPYC).", "r²SCAN+rVV10 relaxation of a clean slab (64 atoms): 414 s on 16 vCPUs (AMD EPYC).", "search for sites and paths on the learned potential PET-MAD-S v1.6.0 (65 atoms): 342 s on 8 vCPUs (AMD EPYC).", "r²SCAN+rVV10 single points that steer the search in the DFT code, 4 runs (65 atoms): 152 to 354 s each on 16 vCPUs (Intel Xeon).", "search for sites and paths on the learned potential PET-OMat-S v1.0.0, corrected to the DFT points so far, 3 runs (65 atoms): 206 to 348 s each on 8 vCPUs (AMD EPYC).", "r²SCAN+rVV10 points that settle a minimum, and its search for lower states, in the DFT code (65 atoms): 416 s on 16 vCPUs (AMD EPYC 9R45).", "r²SCAN+rVV10 points that settle a saddle, and its search for lower states, in the DFT code, 2 runs (65 atoms): 585 to 1,398 s each on 16 vCPUs (AMD EPYC, AMD EPYC 9755).", "r²SCAN+rVV10 single point of a clean slab, with the search for lower states, in the DFT code (64 atoms): 880 s on 16 vCPUs (Intel Xeon).", "r²SCAN+rVV10 states of a free atom in the DFT code (1 atoms): 31 s on 8 vCPUs (AMD EPYC).", "r²SCAN+rVV10 single points for the adatom's vibrations in the DFT code, 2 runs (65 atoms): 219 to 232 s each on 16 vCPUs (AMD EPYC).", "PBEsol relaxation of a bulk metal in the DFT code (1 atoms): 8 s on 8 vCPUs (AMD EPYC).", "PBEsol relaxation of a clean slab, 2 runs (64 atoms): 58 to 376 s each on 16 vCPUs (AMD EPYC, Intel Xeon).", "PBEsol single point of a clean slab, with the search for lower states, in the DFT code (64 atoms): 487 s on 16 vCPUs (AMD EPYC 9755).", "PBEsol states of a free atom in the DFT code (1 atoms): 11 s on 8 vCPUs (AMD EPYC).", "PBEsol points that settle a minimum, and its search for lower states, in the DFT code (65 atoms): 597 s on 16 vCPUs (Intel Xeon).", "PBEsol points that settle a saddle, and its search for lower states, in the DFT code, 2 runs (65 atoms): 316 to 438 s each on 16 vCPUs (Intel Xeon).", "RPBE relaxation of a bulk metal in the DFT code (1 atoms): 7 s on 8 vCPUs (AMD EPYC).", "RPBE relaxation of a clean slab, 2 runs (64 atoms): 75 to 306 s each on 16 vCPUs (AMD EPYC, Intel Xeon).", "RPBE single point of a clean slab, with the search for lower states, in the DFT code (64 atoms): 304 s on 16 vCPUs (AMD EPYC).", "RPBE states of a free atom in the DFT code (1 atoms): 11 s on 8 vCPUs (AMD EPYC).", "RPBE points that settle a minimum, and its search for lower states, in the DFT code (65 atoms): 453 s on 16 vCPUs (Intel Xeon 6975P-C).", "RPBE points that settle a saddle, and its search for lower states, in the DFT code, 2 runs (65 atoms): 368 to 450 s each on 16 vCPUs (AMD EPYC, Intel Xeon 6975P-C)."]}